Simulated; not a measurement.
{"formula": "YMgInS4", "space_group": "Imma", "property": "point defect", "of": {"defect": "Sn on In's site"}, "method": {"name": "HSE06 supercell at one k-point, with the atoms held where r²SCAN left them after a search in PBEsol, and corrected for its size", "program": "VASP 6.6.1, with our DFT code for the band gap and the permittivities, and pydefect 0.10.1 for the correction"}, "notes": ["Charges from +1 to −1 were calculated, in a supercell of 56 atoms whose images lie 11.0 Å apart. There, at one mean-value k-point, away from Γ, VASP relaxed eleven defect structures with PBEsol, and then, with r²SCAN, the best at each charge that the defect held. A relaxation stops, often at its first step in the second functional, once it is predicted to gain under 4 meV more in the first or 8 meV in the second, and that gain is counted. One that runs out of steps may have up to 50 meV left. The size correction (after Kumagai and Oba) uses a static permittivity of 12.4 to 12.7 by axis.", "Only the nearest neighbours are listed, so longer bonds may be left out.", "A shallow level's depth isn't the hybrid's own, since the model takes its mass and permittivity from the study in r²SCAN.", "The remaining notes are on the crystal's structure and ground state.", "The gap in r²SCAN is typically 20 to 30% too narrow, by our tests."], "values": {"host_band_gap_eV": 1.72, "stable_charges": [1, 0], "transition_levels": [{"charges": "+1/0", "above_valence_band_eV": 1.7, "below_conduction_band_eV": 0.02, "kind": "shallow donor"}]}, "structure": {"cell": {"a": 7.718, "b": 7.772, "c": 10.917}, "sites": [["Y", "4a", 0, 0, 0], ["Mg", "4c", 0.25, 0.25, 0.25], ["In", "4e", 0, 0.25, 0.6317], ["S", "8h", 0, 0.0213, 0.2485], ["S", "8i", 0.2446, 0.25, 0.0089]], "relaxed_in": "r²SCAN", "starting_structure": "a calculated one from the Alexandria database"}, "ground_state": {"method": "r²SCAN", "program": "our DFT code", "energy_above_hull_meV_per_atom": 28, "magnetic_order": "none"}, "notes_on_the_results": {"notes": ["VASP then ran HSE06 on three of the defect's structures and on the perfect cell, with the atoms held. Those are the states that were stable in r²SCAN or might become so, and the hybrid hasn't tested any other charge. The valence-band top is the perfect cell's highest level, moved by r²SCAN's step from its k-point to the true top, and the gap of 1.7 eV is HSE06's by our DFT code.", "As the Fermi level rises through the gap, the defect's charge goes from +1 to 0. (+1/0) is shallow: no deeper state of its electron was found, and a hydrogen-like model with a calculated band mass of 0.23 free-electron masses binds it by roughly 0.02 eV. No negative state was found to be stable in the gap (though the crossing (+1/−1) lies only 0.12 eV inside the conduction band).", "Counting from the valence-band top, the study from r²SCAN's energies, in the same gap, has (+1/0) shallow, about 0.02 eV from the conduction-band bottom by a hydrogen-like model.", "At a charge of +1, it has 4 S at 2.42 Å, where In had 4 S at 2.49 Å.", "At a charge of −1 the extra electrons spread widely from each of the search's usual starting structures that settled in PBEsol, whose conduction band lies too low. So four distorted starting structures were relaxed again at a k-point where that band lies 0.73 eV higher. The lowest structure that kept those electrons localised was relaxed in r²SCAN at the usual k-point, and kept them there too."], "on_the_method": {"known_error": "Twenty donors' levels were 0.13 eV from measured ones on average, but the eight deeper than 0.1 eV were 0.3 off and the worst 1.2."}}, "run_times": {"this_property": ["Our DFT code, r²SCAN single point (14 atoms, 3×3×3 k-mesh): 11 s on 4 vCPUs (Intel Xeon).", "Our DFT code, HSE06 single point (14 atoms, 48 k-points): 53 s on 16 vCPUs (Intel Xeon).", "Our DFT code, r²SCAN single point with band energies (14 atoms, 4×4×4 k-mesh, bands at 4 k-points): 18 s on 4 vCPUs (Intel Xeon).", "Our DFT code, r²SCAN DFPT Γ-point phonons, permittivity and Born charges with their ground state (14 atoms, 4×4×4 k-mesh, 5×5×5 k-mesh for the density and further k-points of its own for the field's response): 68 s on 16 vCPUs (AMD EPYC).", "pydefect, finite-size charge corrections, 13 runs: 2 s each on 4 vCPUs, summing to 26 s.", "Its runs, timed or not, include those on the perfect crystal, and the semilocal search for the defect's structures."]}}